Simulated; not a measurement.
{"material": "amorphous Al₀.₉Si₀.₁O₁.₅₅ on SiGe", "family": "amorphous insulators on silicon, germanium and other cubic channels", "design": {"channel": "SiGe", "host": "Al", "guest": "Si", "share": 0.1, "nitrogen": 0}, "what": "one cell of amorphous Al₀.₉Si₀.₁O₁.₅₅", "formula": "Al44O76Si5", "method": "Quenched from the melt with the learned potential PET-MAD, which also gave the vibrations, and relaxed with its cell in r²SCAN (our DFT code). The gap with vibrations is from one snapshot, so its difference from the gap at rest is noisy. A gap is at Γ. It passes over one filled level for every 20 anions, and up to as many empty ones that are spread over fewer than ten atoms. Our DFT code is version 0.2.0, and VASP is version 6.6.1, in our patched build r10. PET-MAD gives forces in two ways, as the gradient of its energy and by a quicker direct prediction, which needn't agree with it. This cell was quenched with the gradient, and the glasses in the method's own check against measurements with the direct forces. The optical permittivity is from r²SCAN in VASP.", "check_against_measurements": {"summary": "This method failed its check, against internal photoemission from one group on 12 channels and photoemission from seven groups on silicon. Between channels, a change in the insulator's conduction edge over the channel's valence edge was 0.68 eV off (root mean square), where 0.5 was allowed and predicting no change gives 0.70. A change of insulator was 0.69 eV off for electrons, against 0.64, and 0.87 for holes, against 0.92. Without silica, both were about twice as far off as predicting no change. Against internal photoemission, the conduction edges of insulators other than silica lay 0.5 eV too low on silicon, on average, and 0.5 eV too high on germanium. Barriers for holes were 0.7 eV too high on average, and Al₂O₃'s and HfO₂'s on silicon 0.9 to 2.3 eV too high. Nine of the alloy channels weren't compared, SiGe among them. The channel's gap, which the barrier for electrons subtracts, is unchecked, as are the density, the permittivity and the bonds.", "properties": {}}, "caveats": ["By our own rule, a cell is partly crystallised if its cations' strongest Bragg peak is over half a perfect crystal's. Glassy ones have 0.15 to 0.4 of it, and some lie between.", "The hybrid's gaps of these glasses can miss those of real films by about 2 eV either way. Silica's is 9.9 eV against a measured 8.9 (Afanas'ev and Stesmans, 2000)."], "quench_ps": 14.1, "partly_crystallised": false, "density_g_cm3": 2.892, "optical_permittivity_zz": 2.617, "gap_ev": {"r2scan": 4.206, "hse06": 5.274, "dielectric_dependent_pbe0": 7.341, "dielectric_dependent_pbe0_with_vibrations": 7.022}, "cations": {"Al": {"anions_around": 4.523, "median_bond_angstrom": 1.807}, "Si": {"anions_around": 4.0, "median_bond_angstrom": 1.626}}, "largest_force_left_ev_angstrom": 0.039, "structure_from_learned_potential": {"lattice_angstrom": [[11.378, 0.0, 0.0], [0.0, 11.378, 0.0], [0.0, 0.0, 11.378]], "sites_fractional": [["O", 0.4646, 0.0096, 0.076], ["O", 0.8293, 0.1363, 0.5855], ["O", 0.9251, 0.5872, 0.3831], ["O", 0.6083, 0.6155, 0.7903], ["Al", 0.2491, 0.2693, 0.5432], ["Si", 0.011, 0.3567, 0.5096], ["Al", 0.0201, 0.9305, 0.3359], ["Al", 0.0523, 0.5093, 0.0452], ["O", 0.3249, 0.8471, 0.0922], ["O", 0.5299, 0.752, 0.088], ["Al", 0.1864, 0.3773, 0.8546], ["Al", 0.3995, 0.3949, 0.6828], ["Si", 0.5481, 0.9035, 0.5505], ["O", 0.8054, 0.6863, 0.6044], ["O", 0.9915, 0.0287, 0.4478], ["O", 0.0324, 0.8183, 0.8342], ["O", 0.2382, 0.639, 0.5059], ["Al", 0.8512, 0.5691, 0.5207], ["Al", 0.3417, 0.5399, 0.4375], ["Al", 0.0559, 0.0203, 0.077], ["O", 0.1654, 0.404, 0.0089], ["Al", 0.8019, 0.5775, 0.2876], ["Al", 0.3114, 0.1766, 0.811], ["Al", 0.7684, 0.4334, 0.0558], ["O", 0.5151, 0.3646, 0.3557], ["Al", 0.0817, 0.8034, 0.9968], ["Al", 0.3041, 0.9949, 0.0212], ["Al", 0.8952, 0.4224, 0.8334], ["O", 0.735, 0.4368, 0.806], ["O", 0.7871, 0.2837, 0.0042], ["O", 0.3502, 0.2379, 0.6722], ["O", 0.8165, 0.039, 0.8721], ["O", 0.2369, 0.8836, 0.3781], ["Al", 0.2218, 0.1328, 0.2588], ["O", 0.5145, 0.5321, 0.1868], ["Si", 0.3991, 0.742, 0.0208], ["O", 0.62, 0.025, 0.5513], ["O", 0.3667, 0.0463, 0.8753], ["Al", 0.4802, 0.3343, 0.9716], ["Si", 0.6055, 0.4713, 0.7626], ["O", 0.6082, 0.3736, 0.0622], ["O", 0.7108, 0.5409, 0.4436], ["O", 0.5607, 0.194, 0.9464], ["Al", 0.4932, 0.7262, 0.7592], ["Al", 0.7595, 0.8056, 0.6813], ["Al", 0.4963, 0.0746, 0.2173], ["Al", 0.024, 0.6632, 0.2724], ["O", 0.491, 0.5727, 0.4475], ["Al", 0.0402, 0.2275, 0.7461], ["O", 0.0234, 0.0667, 0.722], ["O", 0.3879, 0.6542, 0.6838], ["O", 0.0013, 0.1464, 0.0241], ["O", 0.1851, 0.2812, 0.2218], ["O", 0.9593, 0.8906, 0.0498], ["O", 0.348, 0.6981, 0.2801], ["O", 0.7579, 0.0909, 0.1024], ["O", 0.6104, 0.9414, 0.934], ["O", 0.9451, 0.2598, 0.427], ["Al", 0.866, 0.8215, 0.1513], ["O", 0.7392, 0.8433, 0.0726], ["Al", 0.5901, 0.425, 0.4725], ["Al", 0.3675, 0.5728, 0.1938], ["Al", 0.0238, 0.6627, 0.8159], ["O", 0.168, 0.217, 0.8253], ["O", 0.397, 0.3495, 0.1123], ["O", 0.3659, 0.0564, 0.2936], ["O", 0.7639, 0.7823, 0.8389], ["Al", 0.6203, 0.6275, 0.1337], ["O", 0.6793, 0.6798, 0.2685], ["O", 0.0457, 0.78, 0.3821], ["O", 0.2433, 0.1469, 0.442], ["O", 0.8901, 0.5861, 0.8156], ["O", 0.7756, 0.1126, 0.3779], ["O", 0.894, 0.6781, 0.1872], ["Al", 0.2588, 0.2877, 0.0735], ["O", 0.4985, 0.4077, 0.8328], ["O", 0.9157, 0.4553, 0.9939], ["O", 0.1134, 0.4087, 0.4286], ["Al", 0.2549, 0.8065, 0.2348], ["Al", 0.3187, 0.0049, 0.4374], ["O", 0.1612, 0.9428, 0.9902], ["O", 0.4242, 0.7788, 0.8882], ["Al", 0.1675, 0.7791, 0.4861], ["O", 0.0414, 0.3899, 0.7981], ["O", 0.1308, 0.8657, 0.6021], ["O", 0.3279, 0.4095, 0.5357], ["O", 0.0756, 0.5242, 0.2017], ["O", 0.3369, 0.286, 0.9199], ["Al", 0.2486, 0.5978, 0.6669], ["Al", 0.7625, 0.9076, 0.9297], ["O", 0.1078, 0.6278, 0.7007], ["Al", 0.6643, 0.2161, 0.0695], ["Al", 0.5256, 0.3695, 0.2071], ["Al", 0.5114, 0.0536, 0.9303], ["Al", 0.7508, 0.6288, 0.8683], ["O", 0.339, 0.6186, 0.0479], ["O", 0.5452, 0.4488, 0.6345], ["O", 0.7097, 0.5847, 0.0117], ["Al", 0.5931, 0.8968, 0.0921], ["Al", 0.6045, 0.6656, 0.4077], ["O", 0.658, 0.2964, 0.5242], ["O", 0.2737, 0.4594, 0.7529], ["Al", 0.8708, 0.1663, 0.9547], ["O", 0.6108, 0.9675, 0.236], ["O", 0.7661, 0.4583, 0.2053], ["O", 0.8744, 0.9258, 0.2654], ["O", 0.0955, 0.2765, 0.6011], ["O", 0.5704, 0.2045, 0.1967], ["Al", 0.7564, 0.0305, 0.2448], ["Al", 0.867, 0.0731, 0.726], ["O", 0.9214, 0.4421, 0.576], ["O", 0.4118, 0.942, 0.5388], ["O", 0.2611, 0.1269, 0.0959], ["Al", 0.6855, 0.1542, 0.5129], ["O", 0.8913, 0.2304, 0.801], ["O", 0.1174, 0.7659, 0.171], ["Al", 0.0296, 0.9095, 0.704], ["Al", 0.1561, 0.4186, 0.2843], ["Si", 0.8986, 0.1305, 0.4577], ["O", 0.2939, 0.484, 0.298], ["O", 0.0748, 0.646, 0.9673], ["O", 0.8648, 0.919, 0.6743], ["O", 0.5886, 0.8338, 0.6784], ["O", 0.1038, 0.0227, 0.2319], ["O", 0.5931, 0.8089, 0.4565]]}, "structure_after_r2scan": {"lattice_angstrom": [[11.752, 0.031, -0.037], [0.031, 11.07, 0.07], [-0.037, 0.07, 11.228]], "sites_fractional": [["O", 0.4645, 0.0013, 0.0759], ["O", 0.8252, 0.1412, 0.5859], ["O", 0.9231, 0.5863, 0.3854], ["O", 0.6031, 0.6192, 0.7832], ["Al", 0.2412, 0.2826, 0.537], ["Si", 0.0139, 0.3547, 0.5162], ["Al", 0.0095, 0.9368, 0.3338], ["Al", 0.0512, 0.4998, 0.0501], ["O", 0.3294, 0.836, 0.0955], ["O", 0.5355, 0.7439, 0.0843], ["Al", 0.1881, 0.3805, 0.8582], ["Al", 0.395, 0.4005, 0.6808], ["Si", 0.548, 0.9117, 0.5477], ["O", 0.8005, 0.6842, 0.6042], ["O", 0.9809, 0.0314, 0.4491], ["O", 0.0298, 0.8152, 0.8366], ["O", 0.2363, 0.6469, 0.5009], ["Al", 0.8475, 0.565, 0.5217], ["Al", 0.3469, 0.5623, 0.4256], ["Al", 0.0613, 0.0206, 0.0772], ["O", 0.1679, 0.4019, 0.0143], ["Al", 0.8027, 0.5843, 0.2889], ["Al", 0.3095, 0.1776, 0.8112], ["Al", 0.7721, 0.4364, 0.0523], ["O", 0.5201, 0.348, 0.3642], ["Al", 0.0844, 0.7963, 0.0011], ["Al", 0.3048, 0.9872, 0.0225], ["Al", 0.8987, 0.4139, 0.8342], ["O", 0.7312, 0.4464, 0.7995], ["O", 0.775, 0.2886, 0.9923], ["O", 0.3432, 0.2417, 0.6704], ["O", 0.8109, 0.0425, 0.8721], ["O", 0.2459, 0.8763, 0.3783], ["Al", 0.2237, 0.1277, 0.2642], ["O", 0.5213, 0.529, 0.2], ["Si", 0.4072, 0.7357, 0.0195], ["O", 0.6142, 0.0387, 0.5436], ["O", 0.3633, 0.0423, 0.8752], ["Al", 0.4754, 0.3391, 0.9734], ["Si", 0.6002, 0.4715, 0.7596], ["O", 0.6013, 0.3753, 0.0632], ["O", 0.7118, 0.5469, 0.4382], ["O", 0.5527, 0.1937, 0.9436], ["Al", 0.4905, 0.7293, 0.7535], ["Al", 0.7583, 0.8095, 0.6755], ["Al", 0.4955, 0.0663, 0.2184], ["Al", 0.0244, 0.6615, 0.2733], ["O", 0.4974, 0.5753, 0.4446], ["Al", 0.0428, 0.2274, 0.7586], ["O", 0.0169, 0.068, 0.7325], ["O", 0.3859, 0.6563, 0.679], ["O", 0.9952, 0.1463, 0.0259], ["O", 0.1868, 0.2773, 0.2223], ["O", 0.9706, 0.8876, 0.0593], ["O", 0.352, 0.6774, 0.2833], ["O", 0.7598, 0.1007, 0.1008], ["O", 0.6073, 0.9415, 0.9296], ["O", 0.9436, 0.2671, 0.4267], ["Al", 0.8652, 0.8244, 0.1471], ["O", 0.7432, 0.8485, 0.0661], ["Al", 0.5894, 0.4302, 0.4727], ["Al", 0.3737, 0.5465, 0.1865], ["Al", 0.0252, 0.6558, 0.8143], ["O", 0.1705, 0.2147, 0.8335], ["O", 0.3944, 0.3625, 0.1189], ["O", 0.3702, 0.0542, 0.2973], ["O", 0.761, 0.7789, 0.8316], ["Al", 0.6282, 0.6138, 0.1337], ["O", 0.684, 0.6896, 0.262], ["O", 0.0441, 0.7856, 0.38], ["O", 0.242, 0.1473, 0.4408], ["O", 0.8935, 0.5809, 0.8141], ["O", 0.773, 0.1226, 0.3748], ["O", 0.8974, 0.6786, 0.1868], ["Al", 0.2627, 0.2866, 0.0774], ["O", 0.4955, 0.4127, 0.834], ["O", 0.9177, 0.4467, 0.0004], ["O", 0.1237, 0.395, 0.438], ["Al", 0.26, 0.7907, 0.2377], ["Al", 0.3203, 0.003, 0.4408], ["O", 0.1645, 0.9378, 0.9942], ["O", 0.4261, 0.7816, 0.8858], ["Al", 0.1617, 0.7862, 0.4861], ["O", 0.0461, 0.3935, 0.8065], ["O", 0.1259, 0.8765, 0.6012], ["O", 0.325, 0.4251, 0.5366], ["O", 0.071, 0.5151, 0.2093], ["O", 0.3376, 0.2861, 0.9254], ["Al", 0.2494, 0.5986, 0.6616], ["Al", 0.7519, 0.9063, 0.9186], ["O", 0.1134, 0.6311, 0.6995], ["Al", 0.6566, 0.2191, 0.0619], ["Al", 0.5285, 0.3627, 0.2133], ["Al", 0.504, 0.0499, 0.9281], ["Al", 0.7505, 0.6187, 0.8525], ["O", 0.3529, 0.6061, 0.0417], ["O", 0.5394, 0.4431, 0.6325], ["O", 0.7122, 0.5836, 0.0031], ["Al", 0.5971, 0.8905, 0.0894], ["Al", 0.6065, 0.6715, 0.3998], ["O", 0.6802, 0.3161, 0.5274], ["O", 0.2741, 0.4623, 0.7575], ["Al", 0.8618, 0.1626, 0.9685], ["O", 0.6154, 0.9654, 0.232], ["O", 0.7549, 0.4693, 0.201], ["O", 0.8688, 0.9296, 0.264], ["O", 0.0936, 0.2713, 0.6091], ["O", 0.5673, 0.1991, 0.1922], ["Al", 0.7531, 0.0346, 0.2437], ["Al", 0.8666, 0.0793, 0.728], ["O", 0.9285, 0.4442, 0.5821], ["O", 0.4141, 0.9447, 0.5449], ["O", 0.2645, 0.1216, 0.0994], ["Al", 0.6863, 0.168, 0.5098], ["O", 0.894, 0.2407, 0.8044], ["O", 0.1275, 0.7504, 0.173], ["Al", 0.0251, 0.9098, 0.7059], ["Al", 0.1602, 0.4143, 0.2898], ["Si", 0.8919, 0.1368, 0.4573], ["O", 0.2954, 0.4728, 0.3012], ["O", 0.0747, 0.6369, 0.9682], ["O", 0.8644, 0.9214, 0.6736], ["O", 0.5899, 0.8395, 0.675], ["O", 0.1024, 0.0229, 0.2354], ["O", 0.5906, 0.8178, 0.4496]]}, "run_times": ["r²SCAN and HSE06 on the channel's crystal in our DFT code (8 atoms): 40 s on 16 vCPUs (AMD EPYC).", "melt and quench of the insulator on the channel with PET-MAD, 10 runs (247 atoms): 710 to 1,237 s each on 16 vCPUs (AMD EPYC, Intel Xeon).", "r²SCAN relaxation of the stack in our DFT code, 10 runs (247 atoms): 106 to 240 s each on 16 vCPUs (AMD EPYC).", "melt, quench and vibrations of the glass with PET-MAD, on its energy's gradient, 6 runs (125 atoms): 4,463 to 4,611 s each on 4 vCPUs (AMD EPYC).", "r²SCAN relaxation of the glass in our DFT code, 6 runs (125 atoms): 143 to 1,448 s each on 16 vCPUs (AMD EPYC, Intel Xeon).", "levels of the glass in our DFT code, once with HSE06 and twice with dielectric-dependent PBE0, 6 runs (125 atoms): 157 to 767 s each on 16 vCPUs (AMD EPYC, Intel Xeon)."]}